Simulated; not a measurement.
{"formula": "KLiUTe3", "space_group": "Cmcm", "property": "refractive index and optical absorption", "method": {"name": "r²SCAN+rVV10 by independent particles, moved to HSE06's gap, without excitons, local fields, phonons or spin–orbit coupling", "program": "dft", "known_error": "We have no test on magnets, and in our tests on 54 other crystals with direct gaps over 1.2 eV, it missed the refractive index measured below the gap by 3% on average."}, "notes": ["Spin–orbit coupling, which is left out, splits a partly filled f shell, and may change the gap and this spectrum markedly.", "The onsets share the error of HSE06's gap. We have no test on such magnets, and in our tests on four magnetic dioxides of actinides HSE06 missed the measured gap by 0.3 eV on average.", "The remaining notes are on the crystal's structure and ground state.", "A partly filled 5f shell has several states in r²SCAN, and a calculation can end in one that is up to 0.1 eV per atom above the lowest, with another gap and another ranking of the magnetic orders.", "The ground state's moments on uranium are the spins alone, without the orbital moments that spin–orbit coupling brings. The real moments on uranium, and their order, may be quite different, or they may vanish.", "With moments on an open 5f shell, the gap in r²SCAN+rVV10 was typically one to two thirds of HSE06's in our tests, both without spin–orbit coupling, which may narrow them.", "With spin–orbit coupling a gap in r²SCAN+rVV10 is usually too narrow, so it needn't be nearer the real one than the gap without.", "r²SCAN+rVV10 can choose the wrong magnetic order, or give one to a crystal that really has none."], "caution": "Some of these results are doubtful; see the notes after them.", "structure": {"cell": {"a": 4.51, "b": 14.922, "c": 11.671}, "sites": [["K", "4c", 0, 0.2528, 0.25], ["Li", "4c", 0, 0.5351, 0.25], ["U", "4a", 0, 0, 0], ["Te", "4c", 0, 0.9336, 0.25], ["Te", "8f", 0, 0.3666, 0.5531]], "relaxed_in": "r²SCAN+rVV10", "starting_structure": "a calculated one from the Open Quantum Materials Database"}, "values": {"refractive_index_at_long_wavelengths": 2.55, "electronic_permittivity": 6.49, "refractive_index_at_589_nm": 3.26, "refractive_index_at_589_nm_by_polarisation": {"along a": 3.26, "along b": 2.6, "along c": 3.84}, "birefringence_at_long_wavelengths": 0.262, "birefringence_at_589_nm": 1.237, "abbe_number": null, "onset_of_direct_absorption_at_1_per_μm_eV": 1.98, "onset_above_band_gap_eV": 0.24, "onset_of_direct_absorption_at_10_per_μm_eV": 2.09, "direct_absorption_at_589_nm_per_μm": 12, "efficiency_of_an_ideal_solar_cell_0.5_μm_thick_by_direct_absorption_percent": 20.2}, "ground_state": {"method": "r²SCAN+rVV10", "program": "dft", "energy_above_hull_meV_per_atom": 11, "magnetic_order": "antiferromagnetic"}, "notes_on_the_results": {"notes": ["Every transition is moved up by 1.14 eV, which makes the least direct gap 1.81 eV, as in HSE06. The band gap in HSE06 is 1.73 eV, and without phonons nothing is absorbed between the two.", "The transition across r²SCAN+rVV10's least direct gap is forbidden or nearly so: its Kane energy 2|p|²/m is under 0.01 eV. The first transition at that point whose mean Kane energy is 1 eV or more lies 1.55 eV higher.", "Some polarisation reaches 1 per μm at 1.88 eV, and at 2.00 eV all of them do, a spread of 0.12 eV. By axis, it is first reached at 1.97 eV along a, 1.94 eV along b and 2.00 eV along c.", "Up to 9 eV, the mean ε₂, smoothed by 0.1 eV, has peaks of 2.7 at 2.2 eV, 5.2 at 3.2 eV, 7.1 at 5.2 eV and 7.2 at 7.5 eV.", "Light of 589 nm lies above the direct gap, so the index there is the real part of a complex one, which we haven't tested and which can change fast with the wavelength. The mean index rises by 0.2810 from 656 to 486 nm, for an Abbe number of 7.9, which doesn't count, since the crystal absorbs at or near those wavelengths.", "Sunlight (AM1.5G) offers 21.6 mA/cm² above the band gap of 1.73 eV, of which a film 500 nm thick on a mirror, with no reflection at its front, absorbs 15.4 by direct transitions. With only the radiative loss of a perfect absorber with that gap, a film's efficiency would be 20.2%. That is as uncertain as the absorption near the edge.", "The shift exceeds the gap that it corrects, so the strength of the absorption near the edge is uncertain. Where that absorption is strong, the index is uncertain too, even at long wavelengths. In a magnet one shift for all transitions is crude, and those within an ion's own shell, which colour many such crystals, are missing. With uranium, spin–orbit coupling could lower the edge by anything from almost nothing to about 1.2 eV, and no value from this spectrum is corrected for that. If p, d or f levels of uranium and Te form a band edge, spin–orbit coupling mixes them, which can brighten a weak or forbidden transition, though not one that parity forbids, and can shrink the spread between polarisations. r²SCAN+rVV10 misplaces the f levels of uranium, so the transitions from or to them are unreliable.", "The order of its spins splits polarisations that the given structure makes alike, so the spread of the onsets is unsure, and the birefringence may owe something to that order.", "The remaining notes are on the crystal's structure and ground state.", "The ground state's band edges weren't searched for again with spin–orbit coupling, so its gap with that may be too wide."]}, "run_times": {"this_property": ["HSE06 single point with band energies, 2 runs (24 atoms, 12 k-points, bands at 7 k-points, spin-polarised): 24 to 44 min each on 32 vCPUs (Intel Xeon).", "PBEsol+U single point, 2 runs (24 atoms, 4 k-points, spin-polarised): 32 s to 6.4 min each on 4 vCPUs (Intel Xeon).", "PBEsol+U search for the lowest filling of the orbitals (24 atoms, 4 k-points, spin-polarised, light settings): 9.1 min on 4 vCPUs (Intel Xeon).", "r²SCAN+rVV10 single point with independent-particle optics, with its SCF unconverged, 4 runs (24 atoms, 144 k-points, spin-polarised): from 9.3 min (1 k-point for the optics, 87 empty bands) to 36 min (183 empty bands) on 16 vCPUs, summing to 1.8 h.", "r²SCAN+rVV10 single point with independent-particle optics, 2 runs (24 atoms, 144 k-points, spin-polarised): 53 min (1 k-point for the optics, 87 empty bands) and 2.9 h (183 empty bands, k·p interpolation between the k-points) on 32 vCPUs (Intel Xeon).", "Together these used 188 vCPU-hours."]}}